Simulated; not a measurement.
{"formula": "BaP2", "space_group": "P2_1/c", "property": "electric field gradients and quadrupole couplings", "method": {"name": "r²SCAN+rVV10", "program": "dft", "known_error": "In our tests on 74 crystals, 83 quadrupole couplings of various elements lay typically 10% from the measured ones, and within 25% four times in five, though small ones can be far off."}, "notes": ["The gradients are for atoms at rest. Vzz is the tensor's principal value of largest size. A coupling is the size of eQVzz/h, for the isotope's tabulated quadrupole moment Q (Stone, IAEA, INDC(NDS)-0833, 2021). A site's number counts its element's sites in the structure's order."], "caution": "Some of these results are doubtful; see the notes after them.", "structure": {"cell": {"a": 6.373, "b": 12.168, "c": 7.71, "beta": 126.72}, "sites": [["Ba", "2a", 0, 0, 0], ["Ba", "4e", 0.273, 0.161, 0.6663], ["P", "4e", 0.1765, 0.7054, 0.3478], ["P", "4e", 0.3196, 0.6261, 0.9685], ["P", "4e", 0.432, 0.6077, 0.3047]], "relaxed_in": "r²SCAN+rVV10", "starting_structure": "a calculated one from the Materials Project"}, "values": {"sites": {"Ba1": {"Vzz_1e21_V_per_m2": -3.42, "asymmetry": 0.54, "Vzz_axis": "at 27° to its shortest bond (to P)", "isotope": "137Ba", "quadrupole_coupling_size_MHz": 19.5, "highest_NQR_line_MHz": 10.2}, "Ba2": {"Vzz_1e21_V_per_m2": 4.98, "asymmetry": 0.21, "Vzz_axis": "at 47° to its shortest bond (to P)", "isotope": "137Ba", "quadrupole_coupling_size_MHz": 28.4, "highest_NQR_line_MHz": 14.3}, "P1": {"Vzz_1e21_V_per_m2": -9.84, "asymmetry": 0.78}, "P2": {"Vzz_1e21_V_per_m2": -9.94, "asymmetry": 0.86}, "P3": {"Vzz_1e21_V_per_m2": -10.2, "asymmetry": 0.78}}}, "ground_state": {"method": "r²SCAN+rVV10", "program": "dft", "energy_above_hull_meV_per_atom": 0, "magnetic_order": "none"}, "notes_on_the_results": {"notes": ["Where the asymmetry is near 1, Vzz's sign and axis say little.", "The remaining notes are on the crystal's structure and ground state.", "At its size, the gap in r²SCAN+rVV10 is typically 20 to 40% too narrow, by our tests, and can be under half the real one."]}, "run_times": {"this_property": ["r²SCAN+rVV10 single point with electric field gradients (18 atoms, 84 k-points): 10 s on 16 vCPUs (AMD EPYC)."]}}